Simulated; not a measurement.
{"material": "amorphous In₅₄Zn₂₉Al₁₁Ga₆ oxide", "family": "amorphous oxide semiconductors", "design": {"base": "In", "second": "Ga", "second_percent": 6, "third": "Al", "third_percent": 11, "fourth": "Zn", "fourth_percent": 29}, "nominal_atomic_percent": {"Al": 4.67, "Ga": 2.55, "In": 22.93, "O": 57.54, "Zn": 12.31}, "method": "One cell of this glass, which learned potentials quenched from the melt and DFT then relaxed. One cell's values scatter about the glass's. Springs kept the hot anions from pairing. So fast a quench leaves more disorder than a real glass has, and the composition may really crystallise or unmix. VASP then calculated the cells in r²SCAN+rVV10 at one k-point, without spin. A cell counts as relaxed if no force is over 0.15 eV/Å. A learned potential proposes how the ions follow a strain or a field, and directions in which it slides are pinned. That can leave one cell's modulus a fifth too high. The moduli are Voigt's averages, an upper bound. Neighbours are counted within 1.32 times the cation's usual distance to its three nearest anions, and their means are over the cations. The mean bond length averages each kind of bond's median. The formation energy is from the elements' crystals and molecules, whose runs had their own cutoff and k-meshes, with no correction. The electrons' responses are plain r²SCAN's. The spectrum is of independent electrons on a finer mesh, with the empty bands raised by HSE06's shift. Tauc's line is fitted where α is 30,000 to 200,000 per cm, and no gap is given where it ends well below the cells' lowest transitions. The index is at 633 nm, from ε∞ in a finite field, with that spectrum's dispersion.", "check_against_measurements": {"summary": "Against measurements on dense films and bulk glasses of oxides and oxynitrides, this method's mean error, and its root-mean-square error in a change, were: density 1% low and 5% (45 cases); Young's modulus 18% low and 21% (29 cases); index 1% high and 3% (34 cases); dielectric constant κ 3% low and 37% (76 cases); Tauc gap 13% low and 23% (31 cases, and 1 with no value). Over amorphous materials of all sorts, they were 1% high and 2% for 50 bond lengths, and 1% high and 13% for 53 coordination numbers. No formation energy or thermal conductivity was compared.", "properties": {"density": {"bar": "met", "least_change_taken_as_resolved": "12%"}, "Young's modulus": {"bar": "missed, with an error in a change of 21% (23% among films), against a bar of 11% and 64% for predicting no change", "least_change_taken_as_resolved": "26%"}, "refractive index": {"bar": "missed, with an error in a change of 4.1% among films, against a bar of 3.5% and 19% for predicting no change", "least_change_taken_as_resolved": "7%"}, "dielectric constant κ": {"bar": "missed, with an error in a change of 37% (45% among films), against a bar of 15% and 90% for predicting no change", "least_change_taken_as_resolved": "57%"}, "mean bond length": {"bar": "missed, with an error in a change of 2.7% among films, against a bar of 2% and 22% for predicting no change", "least_change_taken_as_resolved": "4%"}, "mean coordination number": {"bar": "missed, with an error in a change of 13% (15% among films), against a bar of 10% and 69% for predicting no change", "least_change_taken_as_resolved": "17%"}}}, "atoms_in_the_cell": {"Al": 4, "Ga": 3, "In": 23, "O": 57, "Zn": 12}, "density_g_per_cm3": 6.078, "youngs_modulus_gpa": 92.41, "mean_coordination": 4.905, "mean_bond_length_angstrom": 2.058, "formation_energy_ev_per_atom": -1.867, "bulk_modulus_gpa": 95.835, "shear_modulus_gpa": 34.499, "failures": [], "structure_from_the_learned_potential": {"cubic_cell_side_angstrom": 10.866, "positions_angstrom": {"Al": [[8.319, 6.01, 10.79], [3.015, 6.87, 5.108], [9.132, 3.065, 10.111], [8.385, 0.463, 6.484]], "Ga": [[6.609, 7.728, 2.415], [0.13, 7.585, 10.384], [4.326, 2.865, 3.124]], "In": [[8.987, 8.871, 4.48], [5.149, 8.636, 10.378], [6.021, 10.726, 3.004], [8.074, 4.881, 7.529], [0.154, 6.614, 6.026], [0.674, 0.9, 4.582], [8.379, 8.401, 8.2], [1.391, 4.38, 10.021], [8.722, 5.425, 4.104], [2.588, 7.103, 8.621], [0.885, 9.549, 7.253], [2.812, 4.119, 6.688], [5.321, 6.224, 7.648], [5.714, 9.147, 6.242], [3.848, 5.465, 1.277], [6.919, 0.518, 9.175], [10.088, 0.047, 10.006], [1.41, 2.045, 1.283], [5.093, 1.38, 6.404], [10.557, 3.005, 6.849], [7.242, 2.727, 4.559], [3.087, 8.613, 1.932], [0.608, 6.426, 2.278]], "O": [[1.337, 2.733, 5.517], [7.288, 4.637, 5.495], [0.978, 0.205, 0.454], [5.511, 10.663, 7.707], [9.704, 8.778, 9.812], [8.648, 10.648, 8.112], [10.726, 1.85, 2.759], [3.752, 7.337, 0.364], [7.2, 1.764, 6.472], [9.222, 3.374, 8.409], [4.256, 5.693, 5.86], [3.393, 5.17, 8.512], [8.549, 1.444, 10.326], [8.048, 3.804, 2.914], [1.939, 7.612, 6.546], [2.5, 7.044, 3.325], [9.803, 4.961, 6.197], [1.257, 3.472, 8.14], [10.03, 8.398, 6.71], [10.666, 3.2, 0.172], [7.629, 1.037, 3.468], [6.163, 4.465, 8.118], [5.095, 2.763, 4.792], [6.873, 7.539, 6.973], [2.516, 2.741, 2.919], [5.769, 1.985, 10.026], [3.894, 10.286, 10.803], [6.942, 6.648, 3.797], [0.843, 0.403, 8.57], [3.796, 2.471, 7.623], [10.045, 7.114, 4.127], [4.987, 10.759, 4.843], [8.352, 6.378, 9.044], [1.9, 10.651, 5.858], [5.027, 4.38, 0.067], [2.307, 10.243, 2.929], [10.406, 10.179, 3.753], [0.768, 6.23, 9.275], [5.193, 1.676, 1.963], [9.855, 1.26, 5.924], [10.658, 4.733, 3.165], [1.028, 8.162, 1.123], [7.686, 9.179, 2.806], [1.797, 5.4, 5.28], [4.156, 8.259, 5.131], [9.87, 6.491, 0.666], [5.218, 8.953, 2.056], [7.711, 9.903, 5.685], [9.485, 10.254, 1.105], [7.157, 7.153, 0.716], [1.472, 8.748, 9.172], [4.501, 7.935, 8.477], [6.995, 9.417, 9.984], [1.839, 5.064, 1.072], [4.734, 4.675, 2.955], [8.096, 4.236, 0.085], [2.676, 2.425, 10.461]], "Zn": [[6.449, 3.262, 0.644], [4.284, 1.303, 0.221], [3.185, 9.888, 4.636], [1.352, 3.931, 3.972], [2.175, 10.285, 10.046], [9.187, 0.548, 2.574], [9.717, 3.449, 2.017], [2.205, 1.774, 8.583], [0.449, 9.869, 1.996], [4.783, 3.576, 9.174], [5.657, 5.358, 4.538], [8.289, 8.897, 0.573]]}}, "structure_relaxed_by_dft": {"cubic_cell_side_angstrom": 10.834, "positions_angstrom": {"Al": [[8.387, 6.072, 10.712], [3.036, 6.809, 5.022], [8.997, 3.082, 10.085], [8.35, 0.456, 6.473]], "Ga": [[6.618, 7.686, 2.388], [0.184, 7.628, 10.315], [4.263, 2.737, 3.162]], "In": [[8.994, 8.841, 4.514], [5.145, 8.597, 10.264], [5.979, 10.618, 3.037], [8.092, 4.95, 7.494], [0.2, 6.603, 6.045], [0.674, 0.907, 4.564], [8.365, 8.429, 8.136], [1.312, 4.351, 10.0], [8.729, 5.391, 4.102], [2.662, 7.062, 8.683], [0.954, 9.518, 7.232], [2.814, 4.077, 6.639], [5.301, 6.139, 7.562], [5.671, 9.037, 6.257], [3.75, 5.477, 1.349], [6.87, 0.547, 9.115], [10.03, 0.109, 9.981], [1.368, 2.059, 1.288], [5.015, 1.304, 6.444], [10.514, 2.976, 6.858], [7.164, 2.671, 4.605], [3.093, 8.661, 1.77], [0.589, 6.433, 2.264]], "O": [[1.301, 2.734, 5.492], [7.308, 4.573, 5.461], [0.942, 0.225, 0.46], [5.462, 10.533, 7.71], [9.709, 8.809, 9.76], [8.653, 10.656, 8.103], [10.645, 1.878, 2.762], [3.695, 7.27, 0.199], [7.124, 1.714, 6.514], [9.164, 3.384, 8.386], [4.247, 5.615, 5.772], [3.472, 5.14, 8.453], [8.444, 1.456, 10.304], [7.886, 3.783, 2.82], [2.002, 7.582, 6.511], [2.636, 6.905, 3.16], [9.803, 4.957, 6.163], [1.249, 3.502, 8.108], [10.042, 8.397, 6.678], [10.571, 3.155, 0.144], [7.565, 1.016, 3.512], [6.222, 4.448, 8.119], [5.019, 2.733, 4.841], [6.919, 7.412, 6.894], [2.457, 2.792, 2.911], [5.527, 1.86, 9.814], [3.822, 10.159, 0.015], [6.948, 6.51, 3.694], [0.857, 0.431, 8.543], [3.731, 2.44, 7.554], [10.068, 7.096, 4.11], [4.974, 10.671, 4.88], [8.44, 6.428, 8.983], [1.925, 10.629, 5.824], [5.124, 4.482, 0.204], [2.28, 10.186, 2.922], [10.368, 10.166, 3.757], [0.796, 6.222, 9.231], [4.958, 1.407, 2.088], [9.78, 1.285, 5.862], [10.53, 4.718, 3.108], [1.054, 8.177, 1.117], [7.65, 9.137, 2.88], [1.79, 5.394, 5.207], [4.19, 8.171, 5.029], [9.899, 6.545, 0.663], [5.208, 8.85, 2.005], [7.693, 9.817, 5.75], [9.416, 10.252, 1.114], [7.191, 7.153, 0.681], [1.521, 8.73, 9.14], [4.548, 7.918, 8.335], [6.988, 9.383, 9.9], [1.767, 5.025, 1.079], [4.898, 4.51, 2.851], [8.12, 4.344, 0.114], [2.645, 2.466, 10.474]], "Zn": [[6.538, 4.065, 1.388], [4.288, 1.268, 0.267], [3.187, 9.814, 4.597], [1.26, 3.936, 3.949], [2.149, 10.329, 9.992], [9.119, 0.562, 2.593], [9.619, 3.438, 1.944], [2.231, 1.81, 8.6], [0.414, 9.852, 1.997], [4.927, 3.618, 9.305], [5.657, 5.278, 4.504], [8.278, 8.889, 0.526]]}}, "run_times": ["melt and quench on the learned potential PET-MAD-S 1.6 (with VASP's single points, to correct its pressure), 6 runs (99 to 101 atoms): 1,870 to 4,480 s each on 16 vCPUs (AMD EPYC, Intel Xeon).", "r²SCAN+rVV10 relaxation in VASP, 6 runs (99 to 101 atoms): 2,033 to 7,296 s each on 16 vCPUs (AMD EPYC, Intel Xeon).", "r²SCAN response to a field in VASP, 4 runs (99 to 101 atoms): 2,438 to 3,031 s each on 16 vCPUs (AMD EPYC).", "r²SCAN+rVV10 force constants in VASP, 4 runs (99 to 101 atoms): 1,588 to 2,183 s each on 16 vCPUs (AMD EPYC, Intel Xeon).", "r²SCAN+rVV10 elastic constants in VASP, 6 runs (99 to 101 atoms): 2,505 to 3,896 s each on 16 vCPUs (AMD EPYC, Intel Xeon).", "HSE06 levels in VASP, 4 runs (99 to 101 atoms): 264 to 388 s each on 16 vCPUs (AMD EPYC, Intel Xeon).", "r²SCAN optical spectrum in VASP, 4 runs (99 to 101 atoms): 1,680 to 3,469 s each on 16 vCPUs (AMD EPYC)."]}